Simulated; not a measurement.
{"formula": "HfN", "space_group": "Fm-3m", "property": "dilute substitutional solute", "of": {"solute": "O", "on_the_site_of": "N"}, "method": {"name": "r²SCAN supercell, relaxed in a fixed cell and corrected for its strain", "program": "dft", "known_error": "In pure non-magnetic metals, plain r²SCAN missed 22 measured heats of solution by 0.13 eV on average and up to 0.5, 32 changes of volume by 0.6 Å³ and up to 3.8, with transition metals' the worst, and 18 bindings with a vacancy by 0.07 eV and up to 0.2, and all three heats at saturation were 0.3 to 0.7 eV too high; no compound was checked."}, "notes": ["One atom of O took the place of one of N in a supercell of 54 atoms that repeats every 9.6 Å, and the atoms were relaxed in the fixed cell.", "No site between the atoms was calculated. Each relaxation kept its starting symmetry, so a lower form with less would have been missed. Zero-point motion and the entropy of vibrations are left out.", "The values leave out spin–orbit coupling.", "The remaining notes are on the crystal's structure and ground state.", "A real form can lie above another if it is made at high pressure or temperature. DFT can also misrank two forms, as r²SCAN puts rutile above anatase, and hcp Co above bcc."], "caution": "The crystal's structure or ground state is in some doubt; see the notes after the results.", "values": {"replaces": "N", "heat_of_solution_from_its_element_eV": -4.2, "chemical_potential_of_the_replaced_atom_for_that_heat_from_its_element_eV": -3.23, "heat_of_solution_at_saturation_eV": 1.24, "change_of_volume_Å3_per_solute_atom": 0.7, "strongest_binding_with_a_neighbouring_vacancy_that_is_not_rare_at_that_chemical_potential_eV": 0.06, "that_vacancy_is_of": "N"}, "structure": {"cell": {"a": 4.525}, "sites": [["Hf", "4a", 0, 0, 0], ["N", "4b", 0.5, 0.5, 0.5]], "relaxed_in": "r²SCAN", "starting_structure": "a measured one from the Crystallography Open Database"}, "ground_state": {"method": "r²SCAN", "program": "dft", "energy_above_hull_meV_per_atom": 39, "magnetic_order": "none"}, "notes_on_the_results": {"notes": ["Its heat of solution on N is −4.20 eV, counted from O₂ molecules, so dissolving it gives off heat. That is for the growth of the host that favours the solute most, with a chemical potential, counted from the element at 0 K, of −3.23 eV for N, in equilibrium with solid Hf₃N₂ from the Materials Project. At saturation the heat on N is 1.24 eV, with chemical potentials, counted from the elements at 0 K, of −5.44 eV for O and −3.23 eV for N, in equilibrium with solid Hf₃N₂ from the Materials Project and solid HfO₂ from the Materials Project. The higher that is, the less dissolves there. The other elements' sites weren't calculated, and may be cheaper.", "Relaxing moves the nearest atoms: 6 Hf by 0.09 Å outwards on average. By the cell's stress and the host's bulk modulus, each atom of O would swell the crystal by 0.7 Å³, or 6% of a mean atom's volume. No moment was put on the solute.", "Its binding energy with a vacancy of N at 3.20 Å is 0.06 eV, so they attract. There the O, which is on N, moves 0.10 Å away from the empty site. With other neighbours it is 0.54 eV for Hf at 2.26 Å. Each is counted from the solute and the vacancy in cells of their own, with every cell corrected for its strain. A lone vacancy takes 0.13 eV on N and 0.72 eV on Hf, in the growth for which the heat of solution is given. A kind that takes over 0.3 eV more than the cheapest is rare, and its binding doesn't count.", "The remaining notes are on the crystal's structure and ground state.", "The crystal lies 39 meV per atom above another structure of this formula, one from OQMD in space group P6_3/mmc."]}, "run_times": {"this_property": ["Choice of a supercell: 3 s on 16 vCPUs (AMD EPYC).", "r²SCAN single point, 3 runs (2 atoms, 18×18×18 k-mesh): 5 to 7 s each on 4 vCPUs (AMD EPYC), summing to 17 s.", "r²SCAN single point, 5 runs (6×6×6 k-mesh): from 28 s to 3.6 min (both of those: 53 atoms) on 16 vCPUs, summing to 8.4 min.", "r²SCAN relaxation in a fixed cell, 10 runs (3×3×3 k-mesh): from 15 s (54 atoms, 4 steps) to 67 s (53 atoms, 7 steps) on 16 vCPUs (AMD EPYC), summing to 5.5 min.", "Together these used 3.7 vCPU-hours.", "Its runs, timed or not, include those on the perfect crystal, but not any shared ones behind its elements' energies and its competing phases."]}}